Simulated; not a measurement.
{"formula": "SrCu2O2", "space_group": "I4_1/amd", "property": "the band gap in LAK, TASK, mTASK or HLE17, semilocal stand-ins for a hybrid", "method": {"name": "a meta-GGA made for gaps, starting from the crystal as relaxed in r²SCAN", "program": "VASP 6.6.1", "settings": {"functional": "HLE17"}, "run_in": "HLE17", "in_general": "Each meta-GGA is self-consistent on the ground state's structure and magnetic order, without spin–orbit coupling. Against measured gaps, our mean signed errors for s–p semiconductors and for insulators over 4.5 eV were: TASK +0.1 and −0.5 eV, mTASK +0.4 and +0.5, LAK −0.2 and −2.4, HLE17 −0.3 and −1.7, and r²SCAN −0.6 and −2.5. All were low for oxides with empty d shells, and TASK averaged −0.7 in oxides and fluorides. VASP gives the levels, and our own scripts find the band edges. Any check in GPAW calls Libxc through a wrapper of our own for LAK and HLE17, and makes some of its PAW files afresh.", "caveats": ["HLE17's authors scaled its exchange and correlation empirically, partly to match semiconductors' measured band gaps, and this crystal may have been among those used."]}, "structure": {"origin_choice": 2, "cell": {"a": 5.459, "c": 9.795}, "sites": [["Sr", "4a", 0, 0.75, 0.125], ["Cu", "8d", 0, 0, 0.5], ["O", "8e", 0, 0.25, 0.1251]], "relaxed_in": "r²SCAN", "starting_structure": "a calculated one from the Materials Project"}, "values": {"band_gap_in_HLE17_in_eV": 2.31, "excess_of_the_least_direct_gap_over_the_band_gap_in_HLE17_in_eV": 0}, "notes_on_the_results": {"notes": ["Band gap in HLE17, by VASP, on the structure that r²SCAN gave: 2.31 eV, direct, at Γ.", "Band gap in r²SCAN itself, by our DFT code in the ground state: 2.12 eV, direct, at Γ."]}, "run_times": {"this_calculation": ["VASP, HLE17 ground state and band-edge search (10 atoms, 75 k-points): 4.5 min on 16 vCPUs (AMD EPYC)."]}}